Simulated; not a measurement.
{"formula": "YCuSb2", "space_group": "P4/nmm", "property": "vacancy", "of": {"defect": "Cu vacancy", "charge": 0}, "method": {"name": "r²SCAN supercell, relaxed in a fixed cell", "program": "dft", "known_error": "In 25 pure metals the vacancy's energy was 0.3 eV from the measured one on average and up to 1.1 eV off; no alloy or metallic compound was checked, and of magnetic compounds only two oxides, whose O vacancies were 0.3 and 0.9 eV too high."}, "notes": ["It is in a supercell of 48 atoms that repeats every 9.5 Å.", "In the compound the chemical potential of Cu is at most its element's, and wherever it is lower, the vacancy costs less by as much.", "The values leave out spin–orbit coupling."], "values": {"formation_energy_with_its_atom_put_in_its_element_eV": 0.18, "the_same_with_no_atom_moved_eV": 0.3, "element_as": "fcc Cu (space group Fm-3m)", "change_of_net_moment_muB": 0.0}, "structure": {"origin_choice": 2, "cell": {"a": 4.256, "c": 10.103}, "sites": [["Y", "2c", 0.25, 0.25, 0.2523], ["Cu", "2a", 0.75, 0.25, 0], ["Sb", "2b", 0.75, 0.25, 0.5], ["Sb", "2c", 0.25, 0.25, 0.8426]], "relaxed_in": "r²SCAN", "starting_structure": "a calculated one from the Materials Project"}, "ground_state": {"method": "r²SCAN", "program": "dft", "energy_above_hull_meV_per_atom": 0, "magnetic_order": "none"}, "notes_on_the_results": {"notes": ["Relaxing moves the nearest atoms: 4 Sb by 0.08 Å inwards; 4 Cu by 0.06 Å outwards.", "A learned potential (PET-OMat) gave DFT its first guess, and found no other low minimum by pushing the atoms around this vacancy."]}, "run_times": {"this_property": ["The learned potential PET-OMat, relaxations of a supercell with a vacancy (47 atoms, 1 defect position): 25 s on 16 vCPUs (AMD EPYC).", "r²SCAN relaxation in a fixed cell, 2 runs (18 k-points): 56 s (48 atoms, 4 steps) and 69 s (47 atoms, 5 steps) on 16 vCPUs (AMD EPYC).", "r²SCAN single point, 4 runs (47 atoms): from 38 s (18 k-points) to 5.0 min (150 k-points) on 16 vCPUs (AMD EPYC), summing to 8.6 min.", "r²SCAN single point, 2 runs (8 atoms): 19 s (108 k-points) and 1.8 min (900 k-points) on 4 vCPUs (AMD EPYC).", "Together these used 3.1 vCPU-hours.", "Its runs, timed or not, include those on the perfect crystal, but not any shared ones behind its element's energy."]}}